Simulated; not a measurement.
{"formula": "Mn4Ni2GeSi", "space_group": "P-4m2", "property": "plasma frequency and Fermi velocity", "method": {"name": "r²SCAN", "program": "The DFT code and BoltzTraP2 26.3.1", "known_error": "In our tests on 28 metals, its plasma frequencies missed the measured ones by 13% in the median and were mostly too high, most of all in the magnets Fe and FeSn, at 1.7 and 2.6 times the measured."}, "notes": ["BoltzTraP2 interpolated the bands from 196 irreducible k-points. The sums over the Fermi surface are at 300 K, without spin–orbit coupling. The plasma frequency is Drude's, unscreened. All electrons are taken to have one mean free path λ, which isn't calculated. Correlations that make electrons heavier are left out.", "These are the figures of the magnetic order that is given, and can change much with that order.", "The remaining notes are on the crystal's structure and ground state.", "r²SCAN can give a metal moments that are too large, or that the real one lacks, and can choose the wrong order.", "r²SCAN's large moments on Mn made several metals' volumes over 5% too large in our tests."], "caution": "The crystal's structure or ground state is in some doubt; see the notes after the results.", "values": {"plasma_frequency_eV": 2.89, "rms_fermi_velocity_1e5_m_per_s": 3.02, "resistivity_times_mean_free_path_1e-16_ohm_m2": 20.0, "lowest_plasma_frequency_eV": 2.73, "highest_plasma_frequency_eV": 2.97, "resistivity_times_mean_free_path_along_best_axis_1e-16_ohm_m2": 18.9, "resistivity_times_mean_free_path_along_worst_axis_1e-16_ohm_m2": 22.4, "spin_polarisation_of_current_percent": 27}, "structure": {"cell": {"a": 3.844, "c": 6.762}, "sites": [["Mn", "1a", 0, 0, 0], ["Mn", "1c", 0.5, 0.5, 0.5], ["Mn", "2g", 0, 0.5, 0.2556], ["Ni", "2g", 0, 0.5, 0.7382], ["Ge", "1b", 0.5, 0.5, 0], ["Si", "1d", 0, 0, 0.5]], "relaxed_in": "r²SCAN", "starting_structure": "a calculated one from the Open Quantum Materials Database"}, "ground_state": {"method": "r²SCAN", "program": "dft", "energy_above_hull_meV_per_atom": 104, "magnetic_order": "ferrimagnetic"}, "notes_on_the_results": {"notes": ["The plasma frequency is 2.97 eV in the ab plane and 2.73 along c, with a root mean square of 2.89.", "The resistivity times λ is 18.9 × 10⁻¹⁶ Ω m² in the ab plane and 22.4 along c, with a harmonic mean of 20.0.", "The mean plasma frequency is 2.30 eV for the majority spin and 1.75 eV for the minority spin, which add in squares. In these sums the two spins have 0.18 and 0.26 states per eV and atom, with root-mean-square velocities of 3.80 and 2.36 × 10⁵ m/s. With one relaxation time, the current's spin polarisation is 27%, in favour of the majority spin.", "The remaining notes are on the crystal's structure and ground state.", "The crystal's relaxation moved far from the starting structure."]}, "run_times": {"this_property": ["r²SCAN single point with band energies, 3 runs (8 atoms, 810 k-points, spin-polarised): from 16 s (bands at 84 k-points) to 47 s (bands at 320 k-points) on 16 vCPUs (Intel Xeon), summing to 85 s.", "BoltzTraP2, band interpolation and Boltzmann transport, 2 runs (8 atoms, 13 bands): 7 s (84 irreducible k-points) and 7 s (196 irreducible k-points) on 4 vCPUs (AMD EPYC).", "Together these used 24 vCPU-minutes."]}}